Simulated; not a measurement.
{"formula": "Mg6NiO8", "space_group": "Fm-3m", "property": "band gap", "method": {"name": "HSE06, without phonons or spin–orbit coupling, but for the values that name the coupling", "program": "dft", "known_error": "In our tests on eight compounds of Cr, Fe, Co or Ni without moments, HSE06's gap was always wider than the measured one, by 0.5 to 2.3 eV, about as much as it lay above plain r²SCAN's."}, "notes": ["If this gap lies between the filled and the empty d levels of Ni, HSE06 may overstate it, since in pyrite it sets such levels over 1 eV farther apart than GW does (Zhang and Jiang, 2021, Front. Chem. 9, 747972)."], "values": {"band_gap_eV": 3.19, "gap_type": "indirect", "valence_top_at": "Γ", "conduction_bottom_at": "X", "least_direct_gap_eV": 3.57, "least_direct_gap_at": "X", "band_gap_with_spin_orbit_eV": 3.18}, "structure": {"cell": {"a": 8.328}, "sites": [["Mg", "24d", 0, 0.25, 0.25], ["Ni", "4a", 0, 0, 0], ["O", "8c", 0.25, 0.25, 0.25], ["O", "24e", 0.2275, 0, 0]], "relaxed_in": "r²SCAN+U (U = 2.4 eV on Ni)", "starting_structure": "a calculated one from the Alexandria database"}, "ground_state": {"method": "r²SCAN+U", "program": "dft", "energy_above_hull_meV_per_atom": 0, "band_gap_eV": 2.05, "magnetic_order": "none"}, "notes_on_the_results": {"notes": ["The gap with spin–orbit coupling is HSE06's, less the 0.01 eV that the coupling takes from the gap in r²SCAN on this structure."]}, "run_times": {"this_property": ["HSE06 single point with band energies (15 atoms, 4×4×4 k-mesh, bands at 1 k-point): 14 s on 16 vCPUs (AMD EPYC).", "r²SCAN single point, 2 runs (15 atoms): 2 s (4×4×4 k-mesh) and 3 s (7×7×7 k-mesh) on 4 vCPUs (AMD EPYC).", "r²SCAN single point with band energies, 3 runs (15 atoms, 4×4×4 k-mesh): from 3 s (bands at 17 k-points) to 10 s (bands at 34 k-points) on 4 vCPUs (AMD EPYC), summing to 20 s.", "r²SCAN+SOC single point with band energies (15 atoms, 4×4×4 k-mesh, with a search for the band edges): 33 s on 16 vCPUs (AMD EPYC).", "Together these used 14 vCPU-minutes.", "Of these, the runs added for a hybrid functional used 3.7 vCPU-minutes.", "Of these, the runs added for a study of the band edges with spin–orbit coupling used 10 vCPU-minutes."]}}